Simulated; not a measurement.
{"formula": "La2Cu4GaSn3", "space_group": "P-4m2", "property": "plasma frequency and Fermi velocity", "method": {"name": "r²SCAN", "program": "The DFT code and BoltzTraP2 26.3.1", "known_error": "In our tests on 28 metals, its plasma frequencies missed the measured ones by 13% in the median and were mostly too high, most of all in the magnets Fe and FeSn, at 1.7 and 2.6 times the measured."}, "notes": ["BoltzTraP2 interpolated the bands from 654 irreducible k-points. The sums over the Fermi surface are at 300 K, without spin–orbit coupling. The plasma frequency is Drude's, unscreened. All electrons are taken to have one mean free path λ, which isn't calculated. Correlations that make electrons heavier are left out."], "values": {"plasma_frequency_eV": 4.7, "rms_fermi_velocity_1e5_m_per_s": 6.82, "resistivity_times_mean_free_path_1e-16_ohm_m2": 15.9, "lowest_plasma_frequency_eV": 3.79, "highest_plasma_frequency_eV": 5.1, "resistivity_times_mean_free_path_along_best_axis_1e-16_ohm_m2": 13.7, "resistivity_times_mean_free_path_along_worst_axis_1e-16_ohm_m2": 23.3}, "structure": {"cell": {"a": 4.414, "c": 10.594}, "sites": [["La", "2g", 0, 0.5, 0.2484], ["Cu", "1a", 0, 0, 0], ["Cu", "1b", 0.5, 0.5, 0], ["Cu", "2g", 0, 0.5, 0.6271], ["Ga", "1c", 0.5, 0.5, 0.5], ["Sn", "1d", 0, 0, 0.5], ["Sn", "2g", 0, 0.5, 0.8697]], "relaxed_in": "r²SCAN", "starting_structure": "a calculated one from the Alexandria database"}, "ground_state": {"method": "r²SCAN", "program": "dft", "energy_above_hull_meV_per_atom": 0, "magnetic_order": "none"}, "notes_on_the_results": {"notes": ["The plasma frequency is 5.10 eV in the ab plane and 3.79 along c, with a root mean square of 4.70. On their own k-mesh, these sums have 0.38 states per eV and atom at the Fermi level.", "The resistivity times λ is 13.7 × 10⁻¹⁶ Ω m² in the ab plane and 23.3 along c, with a harmonic mean of 15.9."]}, "run_times": {"this_property": ["r²SCAN single point with band energies (10 atoms, 256 k-points, bands at 50 k-points): 35 s on 4 vCPUs (AMD EPYC).", "r²SCAN single point with band energies, 6 runs (10 atoms, 256 k-points): from 13 s (bands at 105 k-points) to 41 s (bands at 320 k-points) on 16 vCPUs (AMD EPYC), summing to 3.2 min.", "BoltzTraP2, band interpolation and Boltzmann transport, 4 runs (10 atoms, 5 bands): from 5 s (50 irreducible k-points) to 7 s (654 irreducible k-points) on 4 vCPUs (AMD EPYC), summing to 23 s.", "Together these used 55 vCPU-minutes."]}}